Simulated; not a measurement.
{"series": "Responses to fields and strains: Fluorite oxides with 6 Dy on cation sites and 3 anion vacancies, in a cell of 32 formula units, stress-free", "what_changes": "the host", "about": "These values are gathered from the members' own records, and the series may have further members that aren't given here. A pair of members is compared in the methods that have both. The methods disagree on it if two put it in opposite orders, each by more than any stated margin, and it's otherwise too close to tell if one is within that margin. Signs are counted likewise. A percentage is null where the mean size is within the margin. Agreement between methods doesn't show that they're right.", "quantities": [{"quantity": "the polar phase's mean static permittivity", "methods_and_checks": ["DFT, for one domain at 0 K, from structures that the learned potential PET-MAD proposed. Each functional has its own relaxations. Against measurements, the static permittivity of stress-free cells in r²SCAN+rVV10 had errors of −31 to +145% (8 values) in HfO2 and its alloys and −11 to +27% (6 values) in ZrO2 and its alloys."], "members": [{"member": "Hf0.5Zr0.5O2", "note": "In every method the polar cell lies 31 to 34% of the way from the pure phase to the antipolar phase, so its piezoelectric constants can be far from an undistorted one's. Of two searches for the stress-free polar phase, before any neutral vacancy was added, the less distorted cell was kept, which lay 32% of the way to another phase or variant. The other, at 38%, was 21 meV per formula unit lower in r²SCAN+rVV10.", "r²SCAN+rVV10": 26.6, "r²SCAN": 25.4, "PBEsol": 28.0, "LDA": 32.5, "HSE06": 24.3}, {"member": "HfO2", "note": "In every method the polar cell lies 39 to 41% of the way from the pure phase to the tetragonal phase, so its piezoelectric constants can be far from an undistorted one's.", "r²SCAN+rVV10": 24.3, "r²SCAN": 24.8, "PBEsol": 26.9, "HSE06": 24.1}, {"member": "ZrO2", "note": "In every method the polar cell lies 36 to 37% of the way from the pure phase to the tetragonal phase, so its piezoelectric constants can be far from an undistorted one's. Of two searches for the stress-free polar phase, before any neutral vacancy was added, the less distorted cell was kept, which lay 36% of the way to another phase or variant. The other, at 42%, was 10 meV per formula unit lower in r²SCAN+rVV10.", "r²SCAN+rVV10": 28.5, "r²SCAN": 28.6, "PBEsol": 29.8, "HSE06": 27.3}], "agreement": {"margin": 0.3, "all methods": {"on_each_member's_sign": {"agree": 3, "disagree": 0}, "on_each_pair's_order": {"agree": 2, "disagree": 0, "too_close_to_tell": 1}}, "r²SCAN against r²SCAN+rVV10": {"on_each_member's_sign": {"agree": 3, "disagree": 0}, "on_each_pair's_order": {"agree": 3, "disagree": 0}, "mean_difference": -0.2, "mean_absolute_difference_as_percent_of_the_mean_size": 2.3, "mean_absolute_difference_in_changes_between_members_as_percent_of_their_mean_size": 40.5}, "PBEsol against r²SCAN+rVV10": {"on_each_member's_sign": {"agree": 3, "disagree": 0}, "on_each_pair's_order": {"agree": 3, "disagree": 0}, "mean_difference": 1.77, "mean_absolute_difference_as_percent_of_the_mean_size": 6.7, "mean_absolute_difference_in_changes_between_members_as_percent_of_their_mean_size": 31.0}, "HSE06 against r²SCAN+rVV10": {"on_each_member's_sign": {"agree": 3, "disagree": 0}, "on_each_pair's_order": {"agree": 2, "disagree": 0, "too_close_to_tell": 1}, "mean_difference": -1.23, "mean_absolute_difference_as_percent_of_the_mean_size": 4.7, "mean_absolute_difference_in_changes_between_members_as_percent_of_their_mean_size": 50.0}}}, {"quantity": "the polar phase's e33, in C/m²", "methods_and_checks": ["DFT, for one domain at 0 K, from structures that the learned potential PET-MAD proposed. Each functional has its own relaxations. Signs are for an axis along the polarisation, as counted from the fluorite structure. This quantity wasn't checked against measurements in HfO2 or ZrO2."], "members": [{"member": "Hf0.5Zr0.5O2", "note": "In every method the polar cell lies 31 to 34% of the way from the pure phase to the antipolar phase, so its piezoelectric constants can be far from an undistorted one's. Of two searches for the stress-free polar phase, before any neutral vacancy was added, the less distorted cell was kept, which lay 32% of the way to another phase or variant. The other, at 38%, was 21 meV per formula unit lower in r²SCAN+rVV10.", "LDA": 0.12, "HSE06": -0.26}, {"member": "HfO2", "note": "In every method the polar cell lies 39 to 41% of the way from the pure phase to the tetragonal phase, so its piezoelectric constants can be far from an undistorted one's.", "r²SCAN": -0.22, "PBEsol": -0.1, "HSE06": -0.19}, {"member": "ZrO2", "note": "In every method the polar cell lies 36 to 37% of the way from the pure phase to the tetragonal phase, so its piezoelectric constants can be far from an undistorted one's. Of two searches for the stress-free polar phase, before any neutral vacancy was added, the less distorted cell was kept, which lay 36% of the way to another phase or variant. The other, at 42%, was 10 meV per formula unit lower in r²SCAN+rVV10.", "r²SCAN": -0.1, "PBEsol": -0.1, "HSE06": -0.03}]}, {"quantity": "the polar phase's d33 with its plane clamped, in pm/V", "methods_and_checks": ["DFT, for one domain at 0 K, from structures that the learned potential PET-MAD proposed. Each functional has its own relaxations. Signs are for an axis along the polarisation, as counted from the fluorite structure. This quantity wasn't checked against measurements in HfO2 or ZrO2."], "members": [{"member": "Hf0.5Zr0.5O2", "note": "In every method the polar cell lies 31 to 34% of the way from the pure phase to the antipolar phase, so its piezoelectric constants can be far from an undistorted one's. Of two searches for the stress-free polar phase, before any neutral vacancy was added, the less distorted cell was kept, which lay 32% of the way to another phase or variant. The other, at 38%, was 21 meV per formula unit lower in r²SCAN+rVV10. The polar phase's softest strain has a modulus of 38 GPa in r²SCAN+rVV10, 47 GPa in r²SCAN, 29 GPa in PBEsol, 49 GPa in LDA and 52 GPa in HSE06, so the constants d that involve it are uncertain.", "r²SCAN": -0.68, "PBEsol": -0.72, "LDA": 0.25, "HSE06": -0.57}, {"member": "HfO2", "note": "In every method the polar cell lies 39 to 41% of the way from the pure phase to the tetragonal phase, so its piezoelectric constants can be far from an undistorted one's.", "r²SCAN": -0.57, "PBEsol": -0.28, "HSE06": -0.48}, {"member": "ZrO2", "note": "In every method the polar cell lies 36 to 37% of the way from the pure phase to the tetragonal phase, so its piezoelectric constants can be far from an undistorted one's. Of two searches for the stress-free polar phase, before any neutral vacancy was added, the less distorted cell was kept, which lay 36% of the way to another phase or variant. The other, at 42%, was 10 meV per formula unit lower in r²SCAN+rVV10.", "r²SCAN": -0.28, "PBEsol": -0.3, "HSE06": -0.08}]}, {"quantity": "the tetragonal phase's mean static permittivity", "methods_and_checks": ["DFT, for one domain at 0 K, from structures that the learned potential PET-MAD proposed. Each functional has its own relaxations. Against measurements, the static permittivity of stress-free cells in r²SCAN+rVV10 had errors of −31 to +145% (8 values) in HfO2 and its alloys and −11 to +27% (6 values) in ZrO2 and its alloys."], "members": [{"member": "Hf0.5Zr0.5O2", "note": "In r²SCAN+rVV10 it's nearer to the cubic phase than to the tetragonal one. In every method the tetragonal cell has distorted with the cell's own period, and only 49 to 62% of the Hf and Zr that could have eight bonds keep them. That can halve its permittivity.", "r²SCAN+rVV10": 29.3, "r²SCAN": 30.9, "PBEsol": 31.1, "LDA": 28.2, "HSE06": 28.9}, {"member": "HfO2", "note": "In r²SCAN+rVV10 it's nearer to the cubic phase than to the tetragonal one. In every method the tetragonal cell has distorted with the cell's own period, and only 43 to 49% of the Hf and Zr that could have eight bonds keep them. That can halve its permittivity.", "r²SCAN+rVV10": 28.7, "r²SCAN": 29.4, "PBEsol": 30.6, "LDA": 30.5, "HSE06": 27.9}, {"member": "ZrO2", "note": "In r²SCAN+rVV10 it's nearer to the cubic phase than to the tetragonal one. In r²SCAN, PBEsol, LDA and HSE06 the tetragonal cell has distorted with the cell's own period, and only 43 to 74% of the Hf and Zr that could have eight bonds keep them. That can halve its permittivity.", "r²SCAN+rVV10": 33.3, "r²SCAN": 33.7, "PBEsol": 35.6, "LDA": 31.0, "HSE06": 32.0}], "agreement": {"margin": 0.3, "all methods": {"on_each_member's_sign": {"agree": 3, "disagree": 0}, "on_each_pair's_order": {"agree": 2, "disagree": 1}}, "r²SCAN against r²SCAN+rVV10": {"on_each_member's_sign": {"agree": 3, "disagree": 0}, "on_each_pair's_order": {"agree": 3, "disagree": 0}, "mean_difference": 0.9, "mean_absolute_difference_as_percent_of_the_mean_size": 3.0, "mean_absolute_difference_in_changes_between_members_as_percent_of_their_mean_size": 26.1}, "PBEsol against r²SCAN+rVV10": {"on_each_member's_sign": {"agree": 3, "disagree": 0}, "on_each_pair's_order": {"agree": 3, "disagree": 0}, "mean_difference": 2.0, "mean_absolute_difference_as_percent_of_the_mean_size": 6.6, "mean_absolute_difference_in_changes_between_members_as_percent_of_their_mean_size": 10.9}, "LDA against r²SCAN+rVV10": {"on_each_member's_sign": {"agree": 3, "disagree": 0}, "on_each_pair's_order": {"agree": 2, "disagree": 1}, "mean_difference": -0.533, "mean_absolute_difference_as_percent_of_the_mean_size": 5.7, "mean_absolute_difference_in_changes_between_members_as_percent_of_their_mean_size": 89.1}, "HSE06 against r²SCAN+rVV10": {"on_each_member's_sign": {"agree": 3, "disagree": 0}, "on_each_pair's_order": {"agree": 3, "disagree": 0}, "mean_difference": -0.833, "mean_absolute_difference_as_percent_of_the_mean_size": 2.7, "mean_absolute_difference_in_changes_between_members_as_percent_of_their_mean_size": 19.6}}}, {"quantity": "the monoclinic phase's mean static permittivity", "methods_and_checks": ["DFT, for one domain at 0 K, from structures that the learned potential PET-MAD proposed. Each functional has its own relaxations. Against measurements, the static permittivity of stress-free cells in r²SCAN+rVV10 had errors of −31 to +145% (8 values) in HfO2 and its alloys and −11 to +27% (6 values) in ZrO2 and its alloys."], "members": [{"member": "Hf0.5Zr0.5O2", "r²SCAN+rVV10": 17.7, "r²SCAN": 18.2, "PBEsol": 18.6, "LDA": 17.6, "HSE06": 17.5}, {"member": "HfO2", "r²SCAN+rVV10": 16.7, "r²SCAN": 17.2, "PBEsol": 17.6, "LDA": 16.8, "HSE06": 16.6}, {"member": "ZrO2", "r²SCAN+rVV10": 18.8, "r²SCAN": 19.3, "PBEsol": 19.7, "LDA": 18.5, "HSE06": 18.7}], "agreement": {"margin": 0.2, "all methods": {"on_each_member's_sign": {"agree": 3, "disagree": 0}, "on_each_pair's_order": {"agree": 3, "disagree": 0}}, "r²SCAN against r²SCAN+rVV10": {"on_each_member's_sign": {"agree": 3, "disagree": 0}, "on_each_pair's_order": {"agree": 3, "disagree": 0}, "mean_difference": 0.5, "mean_absolute_difference_as_percent_of_the_mean_size": 2.8, "mean_absolute_difference_in_changes_between_members_as_percent_of_their_mean_size": 0.0}, "PBEsol against r²SCAN+rVV10": {"on_each_member's_sign": {"agree": 3, "disagree": 0}, "on_each_pair's_order": {"agree": 3, "disagree": 0}, "mean_difference": 0.9, "mean_absolute_difference_as_percent_of_the_mean_size": 5.1, "mean_absolute_difference_in_changes_between_members_as_percent_of_their_mean_size": 0.0}, "LDA against r²SCAN+rVV10": {"on_each_member's_sign": {"agree": 3, "disagree": 0}, "on_each_pair's_order": {"agree": 3, "disagree": 0}, "mean_difference": -0.1, "mean_absolute_difference_as_percent_of_the_mean_size": 0.9, "mean_absolute_difference_in_changes_between_members_as_percent_of_their_mean_size": 19.0}, "HSE06 against r²SCAN+rVV10": {"on_each_member's_sign": {"agree": 3, "disagree": 0}, "on_each_pair's_order": {"agree": 3, "disagree": 0}, "mean_difference": -0.133, "mean_absolute_difference_in_changes_between_members_as_percent_of_their_mean_size": 4.8}}}]}